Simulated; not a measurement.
{"formula": "WMo3Se8", "space_group": "P-6m2", "property": "point defect", "of": {"defect": "Se vacancy", "site": ["Se", "2h", "1/3", "2/3", 0.4368]}, "method": {"name": "HSE06 supercell at one k-point, with the atoms held where r²SCAN+rVV10 left them after a search in PBEsol, and corrected for its size", "program": "VASP 6.6.1, with our DFT code for the band gap and the permittivities, and pydefect 0.10.1 for the correction", "known_error": "Seven anion vacancies' levels were 0.5 eV from measured ones on average."}, "caution": "Some of these results are doubtful; see the notes after them.", "structure": {"cell": {"a": 3.304, "c": 26.212}, "sites": [["W", "1a", 0, 0, 0], ["Mo", "1b", 0, 0, 0.5], ["Mo", "2h", "1/3", "2/3", 0.2502], ["Se", "2g", 0, 0, 0.187], ["Se", "2g", 0, 0, 0.3135], ["Se", "2h", "1/3", "2/3", 0.0635], ["Se", "2h", "1/3", "2/3", 0.4368]], "relaxed_in": "r²SCAN+rVV10", "starting_structure": "a calculated one from the Alexandria database"}, "values": {"stable_charges": null, "transition_levels": null}, "ground_state": {"method": "r²SCAN+rVV10", "program": "our DFT code", "energy_above_hull_meV_per_atom": 0, "magnetic_order": "none"}, "notes_on_the_results": {"notes": ["Charges from +2 to −2 were calculated, in a supercell of 108 atoms whose images lie 9.9 Å apart. There, at one mean-value k-point, away from Γ, VASP relaxed eleven defect structures with PBEsol, and then, with r²SCAN+rVV10, the best at each charge that the defect held. A relaxation stops, often at its first step in the second functional, once it is predicted to gain under 4 meV more in the first or 8 meV in the second, and that gain is counted. One that runs out of steps may have up to 50 meV left. The size correction (after Kumagai and Oba) uses a static permittivity taken as 6.7 to 15.9 by axis. In our DFT code's perturbation theory with r²SCAN a polar vibration is too near zero in frequency to fix the permittivity, and that vibration is taken as real and very soft. Of three sites it is on the one that is lowest at a charge of +2, by 0.01 and 0.14 eV in PBEsol. Its other charges were started only there, and on another site its levels may differ. Of the four sites that Se has, only three were calculated.", "VASP then ran HSE06 on three of the defect's structures and on the perfect cell, with the atoms held. Those are the states that were stable in r²SCAN or might become so, and the hybrid hasn't tested any other charge. The valence-band top is the perfect cell's highest level, moved by r²SCAN's step from its k-point to the true top, and the gap of 1.4 eV is HSE06's by our DFT code. These values leave out spin–orbit coupling, which narrows the ground state's gap by 0.04 eV.", "Its levels in HSE06 aren't settled, since not every run finished soundly.", "Counting from the valence-band top, the study from r²SCAN+rVV10's energies, in the same gap, has (0/−1) at 0.91 eV.", "These further numbers aren't settled. By HSE06's own states, at 0 and −1, (0/−1) lies 0.50 eV below the conduction-band bottom.", "The remaining notes are on the crystal's structure and ground state.", "The crystal's relaxation began in space group P3m1 with 12 atoms in the primitive cell, and ended within 0.03 Å of the higher symmetry of space group P-6m2.", "At its size, the gap in r²SCAN+rVV10 is typically 20 to 40% too narrow, by our tests, and can be under half the real one."]}, "run_times": {"this_property": ["Our DFT code, r²SCAN single point, 2 runs (12 atoms): 11 s (49 k-points) and 19 s (242 k-points) on 4 vCPUs (AMD EPYC).", "Our DFT code, r²SCAN single point with band energies, 3 runs (12 atoms): from 16 s (49 k-points, bands at 18 k-points) to 26 s (162 k-points, bands at 4 k-points) on 4 vCPUs (AMD EPYC), summing to 67 s.", "Our DFT code, HSE06 single point with band energies (12 atoms, 64 k-points, bands at 2 k-points): 74 s on 16 vCPUs (AMD EPYC).", "Our DFT code, r²SCAN DFPT Γ-point phonons, permittivity and Born charges with their ground state (12 atoms, 200 k-points, further k-points of its own for the field's response): 2.1 min on 16 vCPUs (AMD EPYC).", "pydefect, finite-size charge corrections, 12 runs: 2 to 4 s each on 4 vCPUs, summing to 30 s.", "Its runs, timed or not, include those on the perfect crystal, and the semilocal search for the defect's structures."]}}